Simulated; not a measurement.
{"formula": "KCe(CO3)(PO4)", "space_group": "P2_1", "property": "electric field gradients and quadrupole couplings", "method": {"name": "r²SCAN", "program": "dft", "known_error": "In our tests on 74 crystals, 83 quadrupole couplings of various elements lay typically 10% from the measured ones, and within 25% four times in five, though small ones can be far off."}, "notes": ["The gradients are for atoms at rest. Vzz is the tensor's principal value of largest size. A coupling is the size of eQVzz/h, for the isotope's tabulated quadrupole moment Q (Stone, IAEA, INDC(NDS)-0833, 2021). A site's number counts its element's sites in the structure's order.", "Spin–orbit coupling is left out, which can move the gradients at and beside Ce. In our tests it moved some heavy elements' by next to nothing, and Bi's in Bi₂Se₃ by over half.", "The remaining notes are on the crystal's structure and ground state.", "The gap in r²SCAN is typically 20 to 30% too narrow, by our tests."], "caution": "The crystal's structure or ground state is in some doubt; see the notes after the results.", "structure": {"cell": {"a": 4.404, "b": 6.966, "c": 10.318, "beta": 88.51}, "sites": [["K", "2a", 0.1502, 0, 0.1465], ["Ce", "2a", 0.2343, 0.9637, 0.6632], ["C", "2a", 0.5673, 0.9421, 0.898], ["P", "2a", 0.3586, 0.4644, 0.5882], ["O", "2a", 0.24, 0.4701, 0.4488], ["O", "2a", 0.278, 0.9772, 0.8835], ["O", "2a", 0.2625, 0.6414, 0.6688], ["O", "2a", 0.2564, 0.2854, 0.6651], ["O", "2a", 0.2964, 0.9627, 0.4355], ["O", "2a", 0.284, 0.4262, 0.2135], ["O", "2a", 0.3228, 0.4211, 0.994]], "relaxed_in": "r²SCAN", "starting_structure": "a calculated one from the Alexandria database"}, "values": {"sites": {"K": {"Vzz_1e21_V_per_m2": 3.08, "asymmetry": 0.62, "Vzz_axis": "at 87° to its shortest bond (to O)", "isotope": "39K", "quadrupole_coupling_size_MHz": 4.49, "highest_NQR_line_MHz": 2.39}, "Ce": {"Vzz_1e21_V_per_m2": 15.0, "asymmetry": 0.65}, "C": {"Vzz_1e21_V_per_m2": 2.84, "asymmetry": 0.49}, "P": {"Vzz_1e21_V_per_m2": -0.84, "asymmetry": 0.29}, "O1": {"Vzz_1e21_V_per_m2": 7.13, "asymmetry": 0.25, "isotope": "17O", "quadrupole_coupling_size_MHz": 4.41, "highest_NQR_line_MHz": 1.31}, "O2": {"Vzz_1e21_V_per_m2": 9.82, "asymmetry": 0.44, "isotope": "17O", "quadrupole_coupling_size_MHz": 6.08, "highest_NQR_line_MHz": 1.76}, "O3": {"Vzz_1e21_V_per_m2": 8.19, "asymmetry": 0.11, "isotope": "17O", "quadrupole_coupling_size_MHz": 5.07, "highest_NQR_line_MHz": 1.52}, "O4": {"Vzz_1e21_V_per_m2": 8.18, "asymmetry": 0.08, "isotope": "17O", "quadrupole_coupling_size_MHz": 5.07, "highest_NQR_line_MHz": 1.52}, "O5": {"Vzz_1e21_V_per_m2": 6.4, "asymmetry": 0.3, "isotope": "17O", "quadrupole_coupling_size_MHz": 3.96, "highest_NQR_line_MHz": 1.17}, "O6": {"Vzz_1e21_V_per_m2": 10.7, "asymmetry": 0.45, "isotope": "17O", "quadrupole_coupling_size_MHz": 6.64, "highest_NQR_line_MHz": 1.92}, "O7": {"Vzz_1e21_V_per_m2": -12.3, "asymmetry": 0.59, "isotope": "17O", "quadrupole_coupling_size_MHz": 7.59, "highest_NQR_line_MHz": 2.15}}}, "ground_state": {"method": "r²SCAN", "program": "dft", "energy_above_hull_meV_per_atom": 24, "magnetic_order": "none"}, "notes_on_the_results": {"notes": ["The remaining notes are on the crystal's structure and ground state.", "The crystal's relaxation moved far from the starting structure."]}, "run_times": {"this_property": ["r²SCAN single point with electric field gradients (22 atoms, 120 k-points): 13 s on 16 vCPUs (AMD EPYC)."]}}